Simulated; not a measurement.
{"formula": "Zr2Ni2AlBi", "space_group": "I-42d", "property": "elastic stiffness", "method": {"name": "r²SCAN, from the stresses under strains of about 1% with the atoms relaxed, at 0 K", "program": "dft", "known_error": "In our tests of r²SCAN on semiconductors and insulators without moments, the bulk modulus was typically 6% from the measured one (167 crystals), and the shear modulus 4%, mostly too high (57)."}, "notes": ["The constants are the independent ones, in Voigt's notation, with x along a and y in the plane of a and b.", "The first three moduli are a polycrystal's, as Hill's means of Reuss's and Voigt's bounds, and they give the sound speeds and the Debye temperature. The hydrostatic bulk modulus is a single crystal's, in the limit of zero pressure. The minimum conductivity is Cahill's estimate of what vibrations alone would carry in the same solid fully disordered, at high temperature, and isn't the crystal's.", "An elastically stable crystal can still have unstable vibrations.", "The values leave out spin–orbit coupling.", "The remaining notes are on the crystal's structure and ground state.", "In an intermetallic compound, boride, carbide or silicide of a transition metal, the gap in r²SCAN can be too wide as well as too narrow."], "structure": {"cell": {"a": 6.09, "c": 12.172}, "sites": [["Zr", "8c", 0, 0, 0.2425], ["Ni", "8d", 0.2361, 0.25, 0.125], ["Al", "4a", 0, 0, 0], ["Bi", "4b", 0, 0, 0.5]], "relaxed_in": "r²SCAN", "starting_structure": "a calculated one from the Open Quantum Materials Database"}, "values": {"bulk_modulus_GPa": 124, "shear_modulus_GPa": 74.8, "young_modulus_GPa": 187, "poisson_ratio": 0.25, "elastically_stable": true, "elastic_constants_GPa": {"C11": 241, "C12": 67.9, "C13": 65.1, "C33": 235, "C44": 67.9, "C66": 68.0}, "density_g_per_cm3": 7.88, "hydrostatic_bulk_modulus_GPa": 124, "bulk_modulus_bounds_GPa": [124, 124], "shear_modulus_bounds_GPa": [74.2, 75.3], "universal_anisotropy_index": 0.07, "bulk_over_shear_modulus": 1.65, "young_moduli_along_x_y_z_GPa": [212, 212, 207], "linear_compressibilities_along_x_y_z_per_TPa": [2.65, 2.65, 2.79], "longitudinal_sound_speed_km_per_s": 5.32, "transverse_sound_speed_km_per_s": 3.08, "mean_sound_speed_km_per_s": 3.42, "debye_temperature_K": 383, "minimum_lattice_thermal_conductivity_W_per_m_K": 0.9}, "ground_state": {"method": "r²SCAN", "program": "dft", "energy_above_hull_meV_per_atom": 0, "magnetic_order": "none"}, "run_times": {"this_property": ["r²SCAN relaxation in a fixed cell for the elastic constants, 4 runs (12 atoms, 245 k-points): from 25 s to 40 s (both of those: 4 steps) on 16 vCPUs (AMD EPYC), summing to 2.1 min."]}}